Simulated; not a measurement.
{"formula": "AuBrF6", "space_group": "P2_1", "property": "Raman spectrum", "method": {"name": "harmonic modes at Γ, from force constants by displacements in r²SCAN+rVV10, and Born charges and Raman tensors by perturbation theory in r²SCAN, with Placzek's formula for a powder's areas at 532 nm and 300 K, off resonance", "program": "The DFT code, with our own scripts for the modes, their symmetries and their areas", "known_error": "In our tests on 40 insulators, half of 110 measured Raman lines were met within 1.4%, and nine in ten within 7%; the line of largest area was the one that is measured strongest in 8 of 10 crystals (whose spectra we took from memory), and no efficiency was set against a measured one."}, "notes": ["Strongest means of largest area. Widths aren't calculated, and a narrow line may stand taller.", "Only a few kinds of bond are examined in naming a mode's motion, so it may also stretch others.", "Stability away from Γ wasn't calculated.", "The values leave out spin–orbit coupling.", "The remaining notes are on the crystal's structure and ground state.", "In our tests on compounds of Rh, Ir, Pd, Pt or Au with oxygen or a halogen, the gap in r²SCAN+rVV10 was typically 30 to 50% narrower than HSE06's, which may itself be too wide."], "caution": "Some of these results are doubtful; see the notes after them.", "structure": {"cell": {"a": 5.158, "b": 5.658, "c": 8.436, "beta": 99.61}, "sites": [["Au", "2a", 0.2521, 0, 0.4056], ["Br", "2a", 0.0317, 0.9854, 0.8312], ["F", "2a", 0.1743, 0.8181, 0.2033], ["F", "2a", 0.1994, 0.7143, 0.871], ["F", "2a", 0.2069, 0.7257, 0.5302], ["F", "2a", 0.3013, 0.2798, 0.2745], ["F", "2a", 0.3076, 0.1446, 0.9267], ["F", "2a", 0.3293, 0.1866, 0.596]], "relaxed_in": "r²SCAN+rVV10", "starting_structure": "a calculated one from the Materials Project"}, "values": {"lines_allowed_by_symmetry": 45, "strongest_line_cm-1": 635, "strongest_line_percent_of_area": 21, "strongest_line_efficiency_1e-9_per_cm_per_sr": 280, "total_efficiency_1e-9_per_cm_per_sr": 1300, "lines": [{"frequency_cm-1": 40, "symmetry": "B", "area_percent_of_strongest": null, "kinetic_energy_and_motion": "Au 43%, F 38%, Br 19%"}, {"frequency_cm-1": 40, "symmetry": "A", "area_percent_of_strongest": null, "kinetic_energy_and_motion": "F 43%, Br 40%, Au 18%"}, {"frequency_cm-1": 52, "symmetry": "A", "area_percent_of_strongest": 21, "kinetic_energy_and_motion": "Au 63%, F 35%"}, {"frequency_cm-1": 65, "symmetry": "B", "area_percent_of_strongest": 13, "kinetic_energy_and_motion": "F 64%, Br 30%"}, {"frequency_cm-1": 74, "symmetry": "A", "area_percent_of_strongest": 3, "kinetic_energy_and_motion": "F 73%"}, {"frequency_cm-1": 76, "symmetry": "A", "area_percent_of_strongest": 2, "kinetic_energy_and_motion": "F 86%"}, {"frequency_cm-1": 80, "symmetry": "B", "area_percent_of_strongest": 6, "kinetic_energy_and_motion": "F 54%, Au 28%, Br 18%"}, {"frequency_cm-1": 88, "symmetry": "A", "area_percent_of_strongest": 22, "kinetic_energy_and_motion": "F 41%, Br 36%, Au 22%"}, {"frequency_cm-1": 89, "symmetry": "B", "area_percent_of_strongest": 3, "kinetic_energy_and_motion": "F 89%"}, {"frequency_cm-1": 97, "symmetry": "B", "area_percent_of_strongest": 5, "kinetic_energy_and_motion": "F 51%, Br 28%, Au 21%"}, {"frequency_cm-1": 108, "symmetry": "A", "area_percent_of_strongest": 26, "kinetic_energy_and_motion": "Au 51%, F 29%, Br 19%"}, {"frequency_cm-1": 119, "symmetry": "A", "area_percent_of_strongest": 5, "kinetic_energy_and_motion": "F 94%"}, {"frequency_cm-1": 138, "symmetry": "B", "area_percent_of_strongest": 13, "kinetic_energy_and_motion": "F 94%"}, {"frequency_cm-1": 158, "symmetry": "A", "area_percent_of_strongest": 2, "kinetic_energy_and_motion": "F 95%"}, {"frequency_cm-1": 159, "symmetry": "B", "area_percent_of_strongest": 6, "kinetic_energy_and_motion": "F 93%"}, {"frequency_cm-1": 178, "symmetry": "A", "area_percent_of_strongest": 6, "kinetic_energy_and_motion": "F 77%, Br 19%"}, {"frequency_cm-1": 187, "symmetry": "B", "area_percent_of_strongest": 8, "kinetic_energy_and_motion": "F 62%, Br 32%"}, {"frequency_cm-1": 194, "symmetry": "A", "area_percent_of_strongest": 10, "kinetic_energy_and_motion": "F 82%, Br 16%"}, {"frequency_cm-1": 197, "symmetry": "B", "area_percent_of_strongest": 10, "kinetic_energy_and_motion": "F 76%, Au 21%"}, {"frequency_cm-1": 203, "symmetry": "A", "area_percent_of_strongest": 11, "kinetic_energy_and_motion": "F 59%, Br 28%"}, {"frequency_cm-1": 212, "symmetry": "B", "area_percent_of_strongest": "<1", "kinetic_energy_and_motion": "F 68%, Br 25%"}, {"frequency_cm-1": 228, "symmetry": "B", "area_percent_of_strongest": 3, "kinetic_energy_and_motion": "F 81%"}, {"frequency_cm-1": 233, "symmetry": "A", "area_percent_of_strongest": 7, "kinetic_energy_and_motion": "F 84%"}, {"frequency_cm-1": 239, "symmetry": "B", "area_percent_of_strongest": "<1", "kinetic_energy_and_motion": "F 84%"}, {"frequency_cm-1": 247, "symmetry": "A", "area_percent_of_strongest": 13, "kinetic_energy_and_motion": "F 91%"}, {"frequency_cm-1": 258, "symmetry": "A", "area_percent_of_strongest": 13, "kinetic_energy_and_motion": "F 83%, Br 16%"}, {"frequency_cm-1": 259, "symmetry": "B", "area_percent_of_strongest": 15, "kinetic_energy_and_motion": "F 92%"}, {"frequency_cm-1": 279, "symmetry": "B", "area_percent_of_strongest": 3, "kinetic_energy_and_motion": "F 91%"}, {"frequency_cm-1": 281, "symmetry": "A", "area_percent_of_strongest": 3, "kinetic_energy_and_motion": "F 90%"}, {"frequency_cm-1": 306, "symmetry": "B", "area_percent_of_strongest": "<1", "kinetic_energy_and_motion": "F 93%"}, {"frequency_cm-1": 308, "symmetry": "A", "area_percent_of_strongest": 2, "kinetic_energy_and_motion": "F 92%"}, {"frequency_cm-1": 345, "symmetry": "B", "area_percent_of_strongest": "<1", "kinetic_energy_and_motion": "F 83%"}, {"frequency_cm-1": 349, "symmetry": "A", "area_percent_of_strongest": 7, "kinetic_energy_and_motion": "F 87%"}, {"frequency_cm-1": 485, "symmetry": "B", "area_percent_of_strongest": 2, "kinetic_energy_and_motion": "F 93%"}, {"frequency_cm-1": 485, "symmetry": "A", "area_percent_of_strongest": "<1", "kinetic_energy_and_motion": "F 95%"}, {"frequency_cm-1": 515, "symmetry": "B", "area_percent_of_strongest": 5, "kinetic_energy_and_motion": "F 91%"}, {"frequency_cm-1": 535, "symmetry": "A", "area_percent_of_strongest": 52, "kinetic_energy_and_motion": "F 94%"}, {"frequency_cm-1": 584, "symmetry": "B", "area_percent_of_strongest": 5, "kinetic_energy_and_motion": "F 88%"}, {"frequency_cm-1": 587, "symmetry": "A", "area_percent_of_strongest": 3, "kinetic_energy_and_motion": "F 88%"}, {"frequency_cm-1": 594, "symmetry": "A", "area_percent_of_strongest": 12, "kinetic_energy_and_motion": "F 87%"}, {"frequency_cm-1": 600, "symmetry": "A", "area_percent_of_strongest": 18, "kinetic_energy_and_motion": "F 83%; stretches Br–F"}, {"frequency_cm-1": 611, "symmetry": "B", "area_percent_of_strongest": 7, "kinetic_energy_and_motion": "F 91%"}, {"frequency_cm-1": 619, "symmetry": "B", "area_percent_of_strongest": 26, "kinetic_energy_and_motion": "F 80%, Br 17%; stretches Br–F"}, {"frequency_cm-1": 635, "symmetry": "A", "area_percent_of_strongest": 100, "kinetic_energy_and_motion": "F 83%, Br 16%; stretches Br–F"}, {"frequency_cm-1": 641, "symmetry": "B", "area_percent_of_strongest": 9, "kinetic_energy_and_motion": "F 83%; stretches Br–F"}], "optical_modes_by_where_symmetry_allows_them": {"Raman and infrared": "23A + 22B"}, "mean_electronic_permittivity": 2.83}, "ground_state": {"method": "r²SCAN+rVV10", "program": "dft", "energy_above_hull_meV_per_atom": 0, "magnetic_order": "none"}, "notes_on_the_results": {"notes": ["Its lines under 50 cm⁻¹ aren't counted among the strongest, in the shares or in the efficiencies. They lie close to the laser's own line, and their areas go nearly as the inverse square of an unsure frequency. As calculated, and in percent of the strongest line above 50 cm⁻¹, those areas are 6 at 40 and 15 at 40 cm⁻¹.", "In the vibration at 635 cm⁻¹, with the largest move of an atom taken as 0.1 Å, the first-order changes of length include +0.09 to +0.12 Å for Br–F (1.76 to 1.77 Å long) and −0.02 to +0.02 Å for Au–F (1.91 to 1.98 Å long).", "For the three strongest lines above 50 cm⁻¹, the sites with at least 15% of the kinetic energy are: F5 (49%), F2 (28%) and Br (16%) in the A line at 635 cm⁻¹; F4 (45%) and F1 (41%) in the A line at 535 cm⁻¹; Au (51%), Br (19%) and F5 (16%) in the A line at 108 cm⁻¹. An element's sites are numbered in the structure's order.", "With a least direct gap of only 2.43 eV in r²SCAN+rVV10, the Raman strengths are rough, and in our test a gap of 1.2 eV gave ZnO the wrong strongest line. They grow fast as a gap narrows, so any error in the gap shows in them, and a laser of 2.33 eV that is near the real gap, or above it, gives other strengths, by resonance.", "Polar modes are given at their transverse frequencies, with only the Raman area that is scattered within about 15 cm⁻¹ of those. Their longitudinal and oblique waves scatter at other frequencies, up to 659 cm⁻¹, and are left out of the lines, the total and the shares."]}, "run_times": {"this_property": ["r²SCAN+rVV10 finite-difference Γ-point phonons with their ground state (16 atoms, 72 k-points): 7.6 min on 16 vCPUs (Intel Xeon).", "r²SCAN DFPT permittivity and Born charges with their ground state (16 atoms, 72 k-points, further k-points of its own for the field's response): 23 s on 16 vCPUs (AMD EPYC).", "r²SCAN DFPT Raman tensors and χ⁽²⁾ with their ground state (16 atoms, 60 k-points, further k-points of its own for the field's response): 82 s on 16 vCPUs (Intel Xeon).", "Together these used 2.5 vCPU-hours."]}}